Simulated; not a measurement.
{"material": "amorphous Zn₀.₈Al₀.₂O₁.₁ on GaN", "family": "amorphous insulators on GaN and silicon carbide", "design": {"channel": "GaN", "host": "Zn", "guest": "Al", "share": 0.2, "nitrogen": 0}, "what": "one cell of amorphous Zn₀.₈Al₀.₂O₁.₁", "formula": "Al14Zn56O77", "method": "Quenched from the melt with the learned potential PET-MAD, which also gave the vibrations, and relaxed with its cell in r²SCAN (our DFT code). The gap with vibrations is from one snapshot, so its difference from the gap at rest is noisy. A gap is at Γ. It passes over one filled level for every 20 anions, and up to as many empty ones that are spread over fewer than ten atoms. The optical permittivity is from r²SCAN in VASP.", "check_against_measurements": {"summary": "Barriers for holes were compared with 18 photoemission values from three groups, mostly of simple oxides on GaN. A change of insulator within one group's values was 0.63 eV off, against 1.03 eV for predicting no change, but among the metal oxides alone it was hardly better than predicting no change. Barriers for electrons failed the same check (1.6 eV off, no better than no change), and oxynitrides, the interface's own dipole and the other properties are unchecked.", "properties": {"barrier for holes": {"bar": "missed, with an error in a change of 0.63 eV, where 0.5 was allowed and predicting no change gives 1.03", "least_change_taken_as_resolved": "0.65 eV"}}, "failed": {"barrier for electrons": "an error in a change of 1.63 eV, against a bar of 0.50 and 1.60 for predicting no change"}}, "known_limit": "Against 12 measured cases on GaN and SiC, ten of this method's conduction edges were within about 0.8 eV, as often high as low. MgO's was about 3 eV too low, and that of an oxide of Al and Ti 1.5 eV too high. So a change in the barrier for electrons between insulators was no better than predicting none.", "caveats": ["By our own rule, a cell is partly crystallised if its cations' strongest Bragg peak is over half a perfect crystal's. Glassy ones have 0.15 to 0.4 of it, and some lie between.", "The hybrid's gaps of these glasses can miss those of real films by about 2 eV either way. Silica's is 9.9 eV against a measured 8.9 (Afanas'ev and Stesmans, 2000), and MgO's barriers on GaN are 2.3 eV for holes and 0.1 for electrons, against a measured 1.2 and 2.8 (Supardan and colleagues, 2019)."], "quench_ps": 15.9, "partly_crystallised": false, "density_g_cm3": 4.51, "optical_permittivity_zz": 3.484, "gap_ev": {"r2scan": 1.884, "hse06": 3.119, "dielectric_dependent_pbe0": 4.21, "dielectric_dependent_pbe0_with_vibrations": 4.078}, "cations": {"Al": {"anions_around": 4.071, "median_bond_angstrom": 1.763}, "Zn": {"anions_around": 3.946, "median_bond_angstrom": 1.982}}, "largest_force_left_ev_angstrom": 0.015, "structure_from_learned_potential": {"lattice_angstrom": [[12.551, 0.0, 0.0], [0.0, 12.551, 0.0], [0.0, 0.0, 12.551]], "sites_fractional": [["O", 0.3659, 0.6276, 0.9804], ["O", 0.48, 0.9132, 0.6348], ["Zn", 0.0081, 0.3607, 0.1022], ["O", 0.6064, 0.6729, 0.6846], ["Zn", 0.3939, 0.4764, 0.9712], ["O", 0.116, 0.0242, 0.8423], ["O", 0.9669, 0.8799, 0.9694], ["O", 0.6262, 0.3856, 0.0965], ["Zn", 0.8632, 0.9812, 0.2662], ["O", 0.8122, 0.2821, 0.5627], ["Zn", 0.031, 0.4946, 0.3125], ["Zn", 0.094, 0.9151, 0.4664], ["O", 0.7264, 0.1773, 0.135], ["Zn", 0.8829, 0.5486, 0.5716], ["O", 0.3434, 0.7091, 0.2508], ["Zn", 0.168, 0.379, 0.9675], ["Zn", 0.6531, 0.5514, 0.6006], ["O", 0.9918, 0.2284, 0.4855], ["O", 0.0368, 0.8858, 0.5999], ["O", 0.8612, 0.7395, 0.3821], ["Al", 0.6269, 0.5113, 0.0272], ["Zn", 0.0652, 0.5913, 0.1093], ["Al", 0.0185, 0.0059, 0.9414], ["Zn", 0.3982, 0.618, 0.1366], ["O", 0.9598, 0.4835, 0.1661], ["Zn", 0.2187, 0.8977, 0.0333], ["O", 0.4034, 0.3538, 0.7036], ["Zn", 0.6177, 0.9476, 0.5873], ["O", 0.5548, 0.1184, 0.2904], ["O", 0.0157, 0.7618, 0.7793], ["O", 0.4797, 0.2435, 0.5176], ["Zn", 0.1003, 0.1492, 0.1513], ["Zn", 0.8229, 0.5882, 0.3618], ["O", 0.2373, 0.9832, 0.4771], ["Zn", 0.0999, 0.9968, 0.6841], ["Zn", 0.7021, 0.1856, 0.6124], ["O", 0.07, 0.6396, 0.26], ["Zn", 0.7294, 0.2956, 0.0253], ["Zn", 0.2582, 0.3721, 0.186], ["Al", 0.9698, 0.7731, 0.6459], ["O", 0.7799, 0.5046, 0.6867], ["O", 0.0604, 0.1454, 0.6619], ["O", 0.8343, 0.7954, 0.6195], ["Zn", 0.1955, 0.7281, 0.2528], ["O", 0.9485, 0.8738, 0.2015], ["Zn", 0.0984, 0.9416, 0.22], ["O", 0.3954, 0.251, 0.1516], ["Zn", 0.2425, 0.4569, 0.4203], ["Zn", 0.4868, 0.3714, 0.197], ["O", 0.1323, 0.8073, 0.1236], ["Zn", 0.3985, 0.8595, 0.2189], ["Zn", 0.2684, 0.4109, 0.6449], ["Zn", 0.4107, 0.1215, 0.2318], ["Zn", 0.1278, 0.1807, 0.8067], ["Zn", 0.7186, 0.4017, 0.2409], ["O", 0.2073, 0.6477, 0.7535], ["O", 0.558, 0.6037, 0.1083], ["O", 0.5416, 0.0778, 0.0824], ["O", 0.144, 0.2914, 0.1073], ["O", 0.6627, 0.0772, 0.5165], ["O", 0.2515, 0.307, 0.5194], ["O", 0.5474, 0.453, 0.5457], ["O", 0.2789, 0.526, 0.5448], ["O", 0.3755, 0.8686, 0.0639], ["Zn", 0.8076, 0.0186, 0.7843], ["O", 0.9204, 0.4827, 0.4266], ["O", 0.9443, 0.1226, 0.2221], ["Zn", 0.8206, 0.5486, 0.8405], ["Zn", 0.4569, 0.9818, 0.0122], ["O", 0.5152, 0.5995, 0.376], ["Al", 0.5122, 0.3376, 0.6174], ["Al", 0.9268, 0.1981, 0.6186], ["Zn", 0.0044, 0.1252, 0.373], ["Zn", 0.4246, 0.721, 0.397], ["Zn", 0.0605, 0.5997, 0.7392], ["O", 0.9982, 0.6432, 0.6009], ["O", 0.1335, 0.0788, 0.2954], ["O", 0.3024, 0.38, 0.8997], ["O", 0.0587, 0.2956, 0.8888], ["Al", 0.5065, 0.4647, 0.4106], ["O", 0.5533, 0.4946, 0.9029], ["O", 0.1224, 0.84, 0.3413], ["Al", 0.9945, 0.8109, 0.0869], ["O", 0.1655, 0.421, 0.3008], ["O", 0.1455, 0.5293, 0.9993], ["O", 0.829, 0.3077, 0.2849], ["Al", 0.8512, 0.2158, 0.1819], ["Al", 0.3606, 0.2708, 0.4449], ["O", 0.585, 0.4037, 0.3121], ["Zn", 0.989, 0.7635, 0.3158], ["Zn", 0.6017, 0.6019, 0.2529], ["O", 0.3883, 0.3938, 0.381], ["O", 0.1232, 0.3769, 0.6845], ["O", 0.2426, 0.9219, 0.7013], ["O", 0.8912, 0.2743, 0.0578], ["O", 0.2806, 0.177, 0.7959], ["O", 0.9025, 0.0749, 0.8902], ["O", 0.9197, 0.2858, 0.7357], ["O", 0.1036, 0.0228, 0.0597], ["Zn", 0.8775, 0.3319, 0.43], ["Zn", 0.3866, 0.7754, 0.9357], ["O", 0.3239, 0.9911, 0.2448], ["O", 0.4848, 0.2554, 0.8912], ["Zn", 0.5627, 0.1515, 0.4309], ["O", 0.3359, 0.1614, 0.3686], ["O", 0.7832, 0.6996, 0.8473], ["Zn", 0.1691, 0.8081, 0.779], ["Al", 0.2585, 0.047, 0.3559], ["O", 0.3743, 0.4615, 0.1322], ["O", 0.9702, 0.5011, 0.8114], ["Zn", 0.897, 0.2305, 0.8983], ["Zn", 0.7251, 0.7754, 0.7324], ["Zn", 0.2202, 0.635, 0.9196], ["Zn", 0.5314, 0.9215, 0.7896], ["Zn", 0.3308, 0.9084, 0.5727], ["O", 0.4881, 0.7686, 0.8233], ["Zn", 0.5584, 0.6318, 0.8314], ["O", 0.7451, 0.6221, 0.4995], ["Al", 0.3654, 0.2836, 0.8212], ["Al", 0.6387, 0.0837, 0.185], ["O", 0.7136, 0.9767, 0.2373], ["Zn", 0.6026, 0.3391, 0.8456], ["Al", 0.7825, 0.7581, 0.4941], ["Zn", 0.8148, 0.0001, 0.5119], ["Zn", 0.2725, 0.653, 0.6172], ["Zn", 0.8449, 0.572, 0.1032], ["Zn", 0.4751, 0.2113, 0.0306], ["O", 0.3668, 0.7504, 0.5446], ["O", 0.75, 0.5587, 0.2323], ["O", 0.5031, 0.8357, 0.3273], ["O", 0.4319, 0.0002, 0.8674], ["O", 0.927, 0.9941, 0.4119], ["O", 0.2303, 0.7968, 0.9167], ["Zn", 0.7804, 0.3552, 0.7104], ["O", 0.9443, 0.6852, 0.0504], ["O", 0.75, 0.3002, 0.8743], ["Al", 0.021, 0.3764, 0.7772], ["O", 0.7028, 0.8731, 0.4755], ["Zn", 0.4817, 0.7552, 0.6514], ["Zn", 0.1237, 0.2569, 0.5709], ["O", 0.6841, 0.9311, 0.7451], ["O", 0.7599, 0.524, 0.9859], ["Zn", 0.6333, 0.8992, 0.3378], ["Zn", 0.2977, 0.0248, 0.8025], ["O", 0.6233, 0.2947, 0.6917], ["O", 0.8383, 0.0859, 0.6453], ["Zn", 0.9138, 0.7521, 0.8979]]}, "structure_after_r2scan": {"lattice_angstrom": [[12.474, 0.137, 0.082], [0.137, 12.526, 0.188], [0.082, 0.188, 12.424]], "sites_fractional": [["O", 0.3614, 0.6269, 0.9793], ["O", 0.4786, 0.9237, 0.6253], ["Zn", 0.0107, 0.3637, 0.1137], ["O", 0.6079, 0.6774, 0.6841], ["Zn", 0.394, 0.4751, 0.9707], ["O", 0.1182, 0.0223, 0.8405], ["O", 0.9681, 0.8776, 0.9672], ["O", 0.619, 0.3971, 0.1115], ["Zn", 0.8661, 0.9845, 0.2652], ["O", 0.8093, 0.2812, 0.5634], ["Zn", 0.0312, 0.4908, 0.3207], ["Zn", 0.0808, 0.9181, 0.4635], ["O", 0.7242, 0.1867, 0.1296], ["Zn", 0.8789, 0.551, 0.5746], ["O", 0.3433, 0.7014, 0.2566], ["Zn", 0.1628, 0.3793, 0.9658], ["Zn", 0.6478, 0.5524, 0.6031], ["O", 0.9923, 0.2286, 0.4814], ["O", 0.0358, 0.8874, 0.605], ["O", 0.847, 0.7474, 0.3739], ["Al", 0.6201, 0.5193, 0.0316], ["Zn", 0.0641, 0.5896, 0.1162], ["Al", 0.0195, 0.004, 0.9411], ["Zn", 0.3974, 0.614, 0.1363], ["O", 0.956, 0.4845, 0.1754], ["Zn", 0.216, 0.8924, 0.0306], ["O", 0.4009, 0.3525, 0.7057], ["Zn", 0.589, 0.9758, 0.5418], ["O", 0.5692, 0.1137, 0.2967], ["O", 0.0094, 0.7567, 0.7792], ["O", 0.486, 0.2421, 0.5189], ["Zn", 0.1009, 0.1458, 0.146], ["Zn", 0.8163, 0.5922, 0.3633], ["O", 0.2244, 0.9838, 0.4819], ["Zn", 0.1055, 0.9992, 0.6774], ["Zn", 0.7028, 0.1787, 0.6189], ["O", 0.0677, 0.6364, 0.2675], ["Zn", 0.741, 0.3343, 0.0287], ["Zn", 0.263, 0.3613, 0.1868], ["Al", 0.964, 0.7757, 0.6451], ["O", 0.7751, 0.5036, 0.6895], ["O", 0.0638, 0.1478, 0.6594], ["O", 0.829, 0.8067, 0.613], ["Zn", 0.1942, 0.7214, 0.2605], ["O", 0.9503, 0.8742, 0.2022], ["Zn", 0.0984, 0.9353, 0.2205], ["O", 0.394, 0.2466, 0.1656], ["Zn", 0.25, 0.4567, 0.4136], ["Zn", 0.4866, 0.3657, 0.21], ["O", 0.1321, 0.7991, 0.1246], ["Zn", 0.4049, 0.8457, 0.217], ["Zn", 0.2684, 0.4127, 0.6403], ["Zn", 0.4242, 0.1121, 0.2465], ["Zn", 0.1272, 0.1796, 0.8053], ["Zn", 0.7141, 0.4115, 0.2483], ["O", 0.2067, 0.6469, 0.7477], ["O", 0.5557, 0.6221, 0.1001], ["O", 0.5364, 0.0757, 0.0881], ["O", 0.1448, 0.2887, 0.1085], ["O", 0.6739, 0.0925, 0.5011], ["O", 0.256, 0.3087, 0.5185], ["O", 0.5483, 0.4498, 0.5515], ["O", 0.2875, 0.5294, 0.5351], ["O", 0.3725, 0.8676, 0.0628], ["Zn", 0.8078, 0.0197, 0.7953], ["O", 0.9148, 0.484, 0.4303], ["O", 0.9443, 0.1255, 0.2201], ["Zn", 0.8174, 0.545, 0.8413], ["Zn", 0.4581, 0.9815, 0.0123], ["O", 0.5206, 0.5797, 0.3635], ["Al", 0.5122, 0.3315, 0.6217], ["Al", 0.927, 0.1976, 0.6186], ["Zn", 0.0056, 0.1267, 0.3695], ["Zn", 0.4288, 0.6993, 0.3968], ["Zn", 0.0601, 0.599, 0.7349], ["O", 0.9924, 0.6475, 0.5967], ["O", 0.137, 0.0718, 0.2894], ["O", 0.3014, 0.3799, 0.9033], ["O", 0.0596, 0.2954, 0.886], ["Al", 0.5147, 0.4505, 0.4134], ["O", 0.5525, 0.4969, 0.9056], ["O", 0.1199, 0.8335, 0.3464], ["Al", 0.9935, 0.8084, 0.0883], ["O", 0.1676, 0.4182, 0.2993], ["O", 0.1391, 0.5285, 0.0004], ["O", 0.8266, 0.309, 0.2846], ["Al", 0.8474, 0.2197, 0.18], ["Al", 0.3658, 0.2635, 0.4462], ["O", 0.5983, 0.3591, 0.3401], ["Zn", 0.985, 0.7607, 0.3216], ["Zn", 0.6004, 0.6493, 0.2445], ["O", 0.3957, 0.3857, 0.3732], ["O", 0.1203, 0.3828, 0.6753], ["O", 0.2447, 0.9183, 0.702], ["O", 0.8938, 0.2853, 0.0586], ["O", 0.2809, 0.1756, 0.8009], ["O", 0.9041, 0.0789, 0.8951], ["O", 0.9208, 0.2859, 0.7333], ["O", 0.1046, 0.0184, 0.059], ["Zn", 0.8732, 0.3333, 0.4292], ["Zn", 0.383, 0.7763, 0.9319], ["O", 0.3452, 0.9772, 0.2668], ["O", 0.4827, 0.253, 0.8971], ["Zn", 0.6009, 0.2078, 0.407], ["O", 0.3327, 0.1566, 0.3732], ["O", 0.7796, 0.6961, 0.8503], ["Zn", 0.1616, 0.8061, 0.7748], ["Al", 0.2592, 0.0419, 0.3585], ["O", 0.3785, 0.4579, 0.1336], ["O", 0.968, 0.5004, 0.8086], ["Zn", 0.8974, 0.2335, 0.9022], ["Zn", 0.7231, 0.7817, 0.7354], ["Zn", 0.2159, 0.635, 0.9207], ["Zn", 0.5372, 0.9299, 0.7846], ["Zn", 0.3275, 0.9087, 0.5696], ["O", 0.4862, 0.774, 0.8186], ["Zn", 0.5567, 0.6352, 0.8313], ["O", 0.7408, 0.6271, 0.5022], ["Al", 0.363, 0.2818, 0.8254], ["Al", 0.6432, 0.0864, 0.1797], ["O", 0.7218, 0.9739, 0.2189], ["Zn", 0.6027, 0.3319, 0.852], ["Al", 0.7724, 0.7637, 0.4922], ["Zn", 0.8143, 0.9982, 0.518], ["Zn", 0.2771, 0.6533, 0.612], ["Zn", 0.8406, 0.5736, 0.1084], ["Zn", 0.4686, 0.2135, 0.0395], ["O", 0.3752, 0.7511, 0.538], ["O", 0.7396, 0.5664, 0.2357], ["O", 0.5364, 0.7907, 0.292], ["O", 0.4303, 0.997, 0.8666], ["O", 0.9286, 0.994, 0.4135], ["O", 0.2252, 0.7951, 0.9132], ["Zn", 0.777, 0.3531, 0.7092], ["O", 0.939, 0.6853, 0.0557], ["O", 0.7525, 0.3094, 0.8765], ["Al", 0.0193, 0.3764, 0.7723], ["O", 0.6888, 0.8775, 0.4668], ["Zn", 0.4843, 0.7651, 0.6512], ["Zn", 0.124, 0.261, 0.564], ["O", 0.6894, 0.9339, 0.763], ["O", 0.7585, 0.513, 0.9937], ["Zn", 0.6464, 0.8859, 0.3161], ["Zn", 0.2931, 0.02, 0.8058], ["O", 0.622, 0.285, 0.6986], ["O", 0.8409, 0.0844, 0.6501], ["Zn", 0.9083, 0.7506, 0.9016]]}, "run_times": ["r²SCAN and HSE06 on the channel's crystal in our DFT code (4 atoms): 11 s on 16 vCPUs (Intel Xeon).", "melt, quench and vibrations of the glass with PET-MAD, 6 runs (147 atoms): 2,968 to 3,508 s each on 4 vCPUs (AMD EPYC, Intel Xeon).", "r²SCAN relaxation of the glass in our DFT code, 6 runs (147 atoms): 330 to 1,006 s each on 16 vCPUs (Intel Xeon).", "levels of the glass in our DFT code, once with HSE06 and twice with dielectric-dependent PBE0, 6 runs (147 atoms): 983 to 1,627 s each on 16 vCPUs (Intel Xeon).", "melt and quench of the insulator on the channel with PET-MAD, 10 runs (324 atoms): 798 to 3,679 s each on 16 vCPUs (AMD EPYC, Intel Xeon).", "r²SCAN relaxation of the stack in our DFT code, 10 runs (414 atoms): 394 to 1,467 s each on 16 vCPUs (Intel Xeon)."]}